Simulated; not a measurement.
{"formula": "Li3AlN2", "space_group": "Ia-3", "property": "point defect", "of": {"defect": "N vacancy", "site": ["N", "8a", 0, 0, 0]}, "method": {"name": "HSE06 supercell at one k-point, with the atoms held where r²SCAN left them after a search in PBEsol, and corrected for its size", "program": "VASP 6.6.1, with our DFT code for the band gap and the permittivities, and pydefect 0.10.1 for the correction", "known_error": "Seven anion vacancies' levels were 0.5 eV from measured ones on average."}, "notes": ["The remaining notes are on the crystal's structure and ground state.", "The gap in r²SCAN is typically 20 to 30% too narrow, by our tests."], "caution": "Some of these results are doubtful; see the notes after them.", "structure": {"cell": {"a": 9.425}, "sites": [["Li", "48e", 0.1112, 0.1515, 0.3757], ["Al", "16c", 0.1154, 0.1154, 0.1154], ["N", "8a", 0, 0, 0], ["N", "24d", 0.217, 0, 0.25]], "relaxed_in": "r²SCAN", "starting_structure": "a measured one from the Crystallography Open Database"}, "values": {"host_band_gap_eV": 4.15, "stable_charges": [3, 2, 1, 0], "transition_levels": [{"charges": "+3/+2", "above_valence_band_eV": 0.27, "below_conduction_band_eV": 3.88}, {"charges": "+2/+1", "above_valence_band_eV": 0.95, "below_conduction_band_eV": 3.2}, {"charges": "+1/0", "above_valence_band_eV": 4.0, "below_conduction_band_eV": 0.15}]}, "ground_state": {"method": "r²SCAN", "program": "our DFT code", "energy_above_hull_meV_per_atom": 0, "magnetic_order": "none"}, "notes_on_the_results": {"notes": ["Charges from +3 to −3 were calculated, in a supercell of 96 atoms whose images lie 9.4 Å apart. There, at one mean-value k-point, away from Γ, VASP relaxed 18 defect structures with PBEsol, and then, with r²SCAN, the best at each charge that the defect held. A relaxation stops, often at its first step in the second functional, once it is predicted to gain under 4 meV more in the first or 8 meV in the second, and that gain is counted. One that runs out of steps may have up to 50 meV left. The size correction (after Kumagai and Oba) uses a static permittivity of 9.0. Of two sites it is on the one that is lowest at a charge of +3, by 0.11 eV in PBEsol. Its other charges were started only there, and on another site its levels may differ.", "VASP then ran HSE06 on five of the defect's structures and on the perfect cell, with the atoms held. Those are the states that were stable in r²SCAN or might become so, and the hybrid hasn't tested any other charge. The valence-band top is the perfect cell's highest level, moved by r²SCAN's step from its k-point to the true top, and the gap of 4.1 eV is HSE06's by our DFT code.", "As the Fermi level rises through the gap, the defect's charge goes from +3 to +2, then +1, then 0. (+3/+2) lies 0.27 eV above the valence-band top and 3.88 eV below the conduction-band bottom. (+2/+1) lies 0.95 eV above the valence-band top and 3.20 eV below the conduction-band bottom. (+1/0) lies 4.00 eV above the valence-band top and 0.15 eV below the conduction-band bottom. No negative state was found to be stable in the gap (though the crossing (0/−1) lies only 0.34 eV inside the conduction band).", "Counting from the valence-band top, the study from r²SCAN's energies, in the same gap, has (+3/+2) at 0.32 eV; (+2/+1) at 1.12 eV; (+1/0) at 4.04 eV.", "At a charge of +3, its 2 nearest Al (at first 1.88 Å away) move about 0.4 Å outwards, and its 6 nearest Li (at first 2.12 Å away) move about 0.2 Å outwards. At a charge of +2, with one unpaired electron and 57% of the atoms' spin on six N, its 2 nearest Al (at first 1.88 Å away) move about 0.2 Å outwards, and its 6 nearest Li (at first 2.12 Å away) move about 0.15 Å outwards. At a charge of +1, its 2 nearest Al (at first 1.88 Å away) move about 0.05 Å outwards, and its 6 nearest Li (at first 2.12 Å away) move about 0.1 Å outwards. At a charge of 0, with one unpaired electron and 61% of the atoms' spin on two Al, four N and two Li, its 2 nearest Al (at first 1.88 Å away) move about 0.05 Å outwards, and its 6 nearest Li (at first 2.12 Å away) move about 0.1 Å outwards.", "That near the valence-band top, and at so high a charge, (+3/+2) may not lie in the gap at all, given the error of the correction for the cell's size.", "HSE06 often makes so wide a gap too narrow, by a few tenths of an eV or, in the widest, by over 2 eV, so levels may lie further from one edge or both than is given, and one just inside the true gap may be missed."]}, "run_times": {"this_property": ["Our DFT code, r²SCAN single point (48 atoms, 3×3×3 k-mesh): 11 s on 4 vCPUs (Intel Xeon Platinum 8488C).", "Our DFT code, HSE06 single point with band energies (48 atoms, 3×3×3 k-mesh, bands at 2 k-points): 88 s on 16 vCPUs (Intel Xeon).", "Our DFT code, r²SCAN single point with band energies (48 atoms, 4×4×4 k-mesh, bands at 4 k-points): 7 s on 16 vCPUs (Intel Xeon).", "Our DFT code, r²SCAN DFPT Γ-point phonons, permittivity and Born charges with their ground state (48 atoms, 3×3×3 k-mesh, further k-points of its own for the field's response): 2.5 min on 4 vCPUs (Intel Xeon 6975P-C).", "pydefect, finite-size charge corrections, 28 runs: 2 to 3 s each on 4 vCPUs (AMD EPYC), summing to 64 s.", "Its runs, timed or not, include those on the perfect crystal, and the semilocal search for the defect's structures."]}}